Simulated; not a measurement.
{"formula": "Sr2HfO4", "space_group": "I4/mmm", "property": "point defect", "of": {"defect": "N on O's site", "site": ["O", "4c", 0, 0.5, 0]}, "method": {"name": "HSE06 supercell at one k-point, with the atoms held where r²SCAN left them after a search in PBEsol, and corrected for its size", "program": "VASP 6.6.1, with our DFT code for the band gap and the permittivities, and pydefect 0.10.1 for the correction"}, "notes": ["Each charge's spin was chosen at a k-point that splits degenerate levels, and in PBEsol unless another came close there, so a higher one may be the true one. Only the nearest neighbours are listed, so longer bonds may be left out.", "The remaining notes are on the crystal's structure and ground state.", "The gap in r²SCAN is typically 20 to 30% too narrow, by our tests."], "caution": "Some of these results are doubtful; see the notes after them.", "structure": {"cell": {"a": 4.09, "c": 12.745}, "sites": [["Sr", "4e", 0, 0, 0.3526], ["Hf", "2a", 0, 0, 0], ["O", "4c", 0, 0.5, 0], ["O", "4e", 0, 0, 0.1643]], "relaxed_in": "r²SCAN", "starting_structure": "a calculated one from the Materials Project"}, "values": {"host_band_gap_eV": 5.27, "stable_charges": [3, 2, 1, -1], "further_charges_may_be_stable": true, "transition_levels": [{"charges": "+3/+2", "above_valence_band_eV": 0.98, "below_conduction_band_eV": 4.28}, {"charges": "+2/+1", "above_valence_band_eV": 1.55, "below_conduction_band_eV": 3.72}, {"charges": "+1/-1", "above_valence_band_eV": 1.95, "below_conduction_band_eV": 3.32}]}, "ground_state": {"method": "r²SCAN", "program": "our DFT code", "energy_above_hull_meV_per_atom": 25, "magnetic_order": "none"}, "notes_on_the_results": {"notes": ["The perfect crystal gains by a distortion that a defect or a carrier set off in another calculation, so it is probably unstable at 0 K, and these numbers are for the undistorted form.", "Charges from +3 to −1 were calculated, in a supercell of 63 atoms whose images lie 10.8 Å apart. There, at one mean-value k-point, away from Γ, VASP relaxed 19 defect structures with PBEsol, and then, with r²SCAN, the best at each charge that the defect held. A relaxation stops, often at its first step in the second functional, once it is predicted to gain under 4 meV more in the first or 8 meV in the second, and that gain is counted. One that runs out of steps may have up to 50 meV left. The size correction (after Kumagai and Oba) uses a static permittivity of 16 to 92 by axis. Of two sites it is on the one that is lowest at a charge of −1, by 0.24 eV in PBEsol. Its other charges were started only there, and on another site its levels may differ.", "VASP then ran HSE06 on five of the defect's structures and on the perfect cell, with the atoms held. Those are the states that were stable in r²SCAN or might become so, and the hybrid hasn't tested any other charge. The valence-band top is the perfect cell's highest level, moved by r²SCAN's step from its k-point to the true top, and the gap of 5.3 eV is HSE06's by our DFT code. These values leave out spin–orbit coupling, which hardly changes the ground state's gap.", "As the Fermi level rises through the gap, the defect's charge goes from +3 to +2, then +1, then −1. (+3/+2) lies 0.98 eV above the valence-band top and 4.28 eV below the conduction-band bottom. (+2/+1) lies 1.55 eV above the valence-band top and 3.72 eV below the conduction-band bottom. (+1/−1) lies 1.95 eV above the valence-band top and 3.32 eV below the conduction-band bottom. It takes more than one electron at once, but there the charge 0 lies 0.00 eV higher, so near that a negative U isn't shown.", "Counting from the valence-band top, the study from r²SCAN's energies, in the same gap, has (+3/+2) at 1.03 eV; (+2/+1) at 1.50 eV; (+1/0) at 1.72 eV; (0/−1) at 1.98 eV.", "At a charge of −1, it has 2 Hf at 2.02 Å and 2 Sr at 2.63 Å, where O had 2 Hf at 2.05 Å and 2 Sr at 2.78 Å, and lies 0.4 Å off the site. At a charge of +1, it has 1 O at 1.57 Å and 2 Hf at 2.11 to 2.24 Å, where O had 2 Hf at 2.05 Å, and lies 0.4 Å off the site, and one O atom has moved 1.2 Å towards the defect's site. At a charge of +2, with one unpaired electron and 84% of the atoms' spin on one N and one O, it has 1 O at 1.39 Å and 1 Hf at 2.16 Å, where O had 2 Hf at 2.05 Å (of which 1 Hf is now 2.28 Å away), and lies 0.6 Å off the site, and one O atom has moved 1.3 Å towards the defect's site. At a charge of +3, with two unpaired electrons and 85% of the atoms' spin on one N and one O, it has 1 O at 1.28 Å, where O had 2 Hf at 2.05 Å (of which 2 Hf are now 2.33 to 2.44 Å away), and lies 1.0 Å off the site, and one O atom has moved 1.3 Å off its site.", "At a charge of +3, HSE06 leaves a force of 1.4 eV/Å, net of any in the perfect cell, on an atom, so that state might gain up to some tenths of an eV by relaxing.", "HSE06 often makes so wide a gap too narrow, by a few tenths of an eV or, in the widest, by over 2 eV, so levels may lie further from one edge or both than is given, and one just inside the true gap may be missed.", "The remaining notes are on the crystal's structure and ground state.", "Another structure of this formula, one from the Materials Project in space group P4_2/ncm, lies 13 meV per atom below the crystal."], "on_the_method": {"known_error": "Only two deep acceptors' levels were checked, which were 0.06 and 0.13 eV deeper than measured."}}, "run_times": {"this_property": ["Our DFT code, r²SCAN single point (7 atoms, 100 k-points): 8 s on 4 vCPUs (AMD EPYC).", "Our DFT code, HSE06 single point with band energies (7 atoms, 75 k-points, bands at 3 k-points): 24 s on 16 vCPUs (AMD EPYC).", "Our DFT code, r²SCAN single point with band energies (7 atoms, 243 k-points, bands at 4 k-points): 8 s on 4 vCPUs (AMD EPYC).", "Our DFT code, r²SCAN DFPT Γ-point phonons, permittivity and Born charges with their ground state (7 atoms, 100 k-points, further k-points of its own for the field's response): 38 s on 4 vCPUs (AMD EPYC).", "pydefect, finite-size charge corrections, 23 runs: 2 to 3 s each on 4 vCPUs (AMD EPYC), summing to 58 s.", "Its runs, timed or not, include those on the perfect crystal, and the semilocal search for the defect's structures."]}}